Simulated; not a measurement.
{"formula": "Cs4(HSeO4)(HSO4)3", "space_group": "P1", "property": "spin–orbit splittings at the band edges", "method": {"name": "r²SCAN with spin–orbit coupling", "program": "dft", "known_error": "In our tests on 11 semiconductors with no atom heavier than tellurium, r²SCAN's split-off energies were typically 5% under the measured ones (in Carrier and Wei, arXiv:cond-mat/0403409), while its gaps are usually too narrow, and its spin splittings have had only one test against measurement (Sakano et al., arXiv:1205.3005)."}, "notes": ["The bands, and so the gap, were made self-consistent with spin–orbit coupling, with no atom moved.", "The remaining notes are on the crystal's structure and ground state.", "The gap in r²SCAN is typically 20 to 30% too narrow, by our tests."], "values": {"r²SCAN_gap_without_the_coupling_eV": 5.01, "r²SCAN_gap_with_the_coupling_eV": 5.01, "valence_top_at": "Γ", "conduction_bottom_at": "Γ", "valence_spin_splitting_meV": 0, "valence_spin_splitting_coefficient_α_eV_Å": "under 0.05", "conduction_spin_splitting_meV": 0, "conduction_spin_splitting_coefficient_α_eV_Å": "under 0.05"}, "structure": {"cell": {"a": 7.76, "b": 7.838, "c": 8.261, "alpha": 89.86, "beta": 89.66, "gamma": 69.37}, "sites": [["Cs", "1a", 0, 0, 0], ["Cs", "1a", 0.0777, 0.4301, 0.4891], ["Cs", "1a", 0.4916, 1.0038, 0.7525], ["Cs", "1a", 0.5804, 0.4259, 0.2508], ["H", "1a", 0.2397, 0.8458, 0.3363], ["H", "1a", 0.3235, 0.5958, 0.931], ["H", "1a", 0.7386, 0.8449, 0.4204], ["H", "1a", 0.8412, 0.5948, 0.8315], ["Se", "1a", 0.5641, 0.4662, 0.756], ["S", "1a", 0.0051, 0.9697, 0.4954], ["S", "1a", 0.0669, 0.4643, 0.9951], ["S", "1a", 0.5092, 0.9636, 0.2577], ["O", "1a", 0.0956, 0.0252, 0.6279], ["O", "1a", 0.1479, 0.3252, 0.8731], ["O", "1a", 0.1543, 0.8042, 0.4047], ["O", "1a", 0.1978, 0.5441, 0.0606], ["O", "1a", 0.3779, 0.8788, 0.2033], ["O", "1a", 0.4012, 0.6452, 0.8595], ["O", "1a", 0.4304, 0.1094, 0.3746], ["O", "1a", 0.4641, 0.4079, 0.6057], ["O", "1a", 0.6029, 0.0144, 0.1237], ["O", "1a", 0.6561, 0.8005, 0.3525], ["O", "1a", 0.6496, 0.3038, 0.8864], ["O", "1a", 0.7089, 0.5638, 0.6965], ["O", "1a", 0.8731, 0.8861, 0.5521], ["O", "1a", 0.9239, 0.6335, 0.9051], ["O", "1a", 0.9287, 0.1121, 0.3752], ["O", "1a", 0.9698, 0.4067, 0.1224]], "relaxed_in": "r²SCAN", "starting_structure": "a calculated one from the Materials Project"}, "ground_state": {"method": "r²SCAN", "program": "dft", "energy_above_hull_meV_per_atom": 1, "magnetic_order": "none"}, "notes_on_the_results": {"notes": ["Without the coupling, neither edge is a threefold level that lies clear of the other bands, so no split-off energy is given.", "Spins at the valence edge: the band's two branches lie within 1 meV of each other. Near Γ they have no splitting that is linear in k, or one with a coefficient under 0.05 eV Å. The fit gives about 0.005, which is too small to be resolved here.", "Spins at the conduction edge: the band's two branches lie within 1 meV of each other. Near Γ they have no splitting that is linear in k, or one with a coefficient under 0.05 eV Å. The fit gives about 0.008, which is too small to be resolved here."]}, "run_times": {"this_property": ["r²SCAN+SOC single point with band energies (28 atoms, 3×3×3 k-mesh, with a search for the band edges over many further k-points): 91 s on 16 vCPUs (AMD EPYC)."]}}